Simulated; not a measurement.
{"formula": "FePd2Pt6", "space_group": "P4_2/mnm", "property": "electric field gradients and quadrupole couplings", "method": {"name": "r²SCAN", "program": "our DFT code", "known_error": "These runs use our DFT code's usual PAW data, as the ground state did."}, "notes": ["The gradients are for atoms at rest. Vzz is the tensor's principal value of largest size. A coupling is the size of eQVzz/h, for the isotope's tabulated quadrupole moment Q (Stone, IAEA, INDC(NDS)-0833, 2021). A site's number counts its element's sites in the structure's order.", "Spin–orbit coupling is left out, which can move the gradients at and beside Pt. In our tests it moved some heavy elements' by next to nothing, and Bi's in Bi₂Se₃ by over half.", "The gradients are those of the magnetic state, whose order, uneven filling of the orbitals or slight distortion can give a site a gradient or an asymmetry that the structure's symmetry forbids. Where it makes a site's atoms differ, the largest is given. An NQR line leaves out the hyperfine field of that order, which would split it.", "The remaining notes are on the crystal's structure and ground state.", "r²SCAN puts the magnetic metals Cr, Fe and Co too low in energy beside many of their compounds, so one that has been made can seem unstable, most of all where that element is among its competing phases.", "r²SCAN can give a metal moments that are too large, or that the real one lacks, and can choose the wrong order."], "caution": "Some of these results are doubtful; see the notes after them.", "structure": {"cell": {"a": 8.316, "c": 3.877}, "sites": [["Fe", "2a", 0, 0, 0], ["Pd", "4f", 0.3372, 0.3372, 0], ["Pt", "4g", 0.3377, 0.6623, 0], ["Pt", "8i", 0.0012, 0.3292, 0]], "relaxed_in": "r²SCAN", "starting_structure": "a guess, made by putting other elements into another crystal's structure, and relaxing or resizing it with learned potentials"}, "values": {"sites": {"Fe": {"Vzz_1e21_V_per_m2": -0.54, "asymmetry": 0.98}, "Pd": {"Vzz_1e21_V_per_m2": -0.66, "asymmetry": 0.25, "isotope": "105Pd", "quadrupole_coupling_size_MHz": 10.5, "highest_NQR_line_MHz": 3.12}, "Pt1": {"Vzz_1e21_V_per_m2": -1.84, "asymmetry": 0.02, "Vzz_axis": "at right angles to c"}, "Pt2": {"Vzz_1e21_V_per_m2": 0.67, "asymmetry": 0.55, "Vzz_axis": "at right angles to c (along its bonds to Pd and Pt)"}}}, "ground_state": {"method": "r²SCAN", "program": "our DFT code", "energy_above_hull_meV_per_atom": 4, "magnetic_order": "ferromagnetic"}, "notes_on_the_results": {"notes": ["At Pt1, a coarser mesh of k-points changes the gradient by 17%.", "At Pt2, a coarser mesh of k-points changes the gradient by 21%.", "By Löwdin's projections in our DFT code, Pt1's d orbitals hold 8.98 electrons, and dxy + dx²−y² − (dxz + dyz)/2 − dz² is +0.08, with z along the axis of Vzz; Pt2's d orbitals hold 8.98 electrons, and dxy + dx²−y² − (dxz + dyz)/2 − dz² is +0.01, with z along the axis of Vzz. These counts move charge from anions to cations, so they compare only between sites with like neighbours, and to about 0.03 electron. A positive imbalance makes Vzz more positive, but uneven p orbitals, which aren't counted, often outweigh it.", "The gradient at Pd, Pt1 and Pt2 is what is left of large parts that cancel. In our repeats of gradients over 0.3 × 10²¹ V/m² that passed our other checks, our DFT code's and VASP's sizes differed by over a quarter at 3 of 36 sites of Pd.", "At Fe and Pd, a coarser mesh of k-points may change the gradient by up to a quarter, or by 0.04 × 10²¹ V/m² where it is small.", "We haven't compared a gradient at Pt1 and Pt2 with measurement, so the known error doesn't cover it.", "Where the asymmetry is near 1, Vzz's sign and axis say little."]}, "run_times": {"this_property": ["Our DFT code, r²SCAN single point with electric field gradients (18 atoms, 704 k-points, spin-polarised): 61 s on 16 vCPUs (Intel Xeon).", "Our DFT code, r²SCAN single point with electric field gradients on a coarser k-mesh as a check (18 atoms, 350 k-points, spin-polarised): 2.2 min on 4 vCPUs (Intel Xeon).", "Our DFT code, r²SCAN single point (18 atoms, 350 k-points, spin-polarised): 88 s on 16 vCPUs (Intel Xeon).", "Together these used 48 vCPU-minutes."]}}